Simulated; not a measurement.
{"formula": "Sc5AgIn6", "space_group": "Immm", "property": "altermagnetism and spin splitting", "method": {"name": "r²SCAN", "program": "dft", "known_error": "Its classing of a given order agreed with a second analysis for all 137 antiferromagnets in our tests, so it is as sure as the calculated order and structure."}, "notes": ["The remaining notes are on the crystal's structure and ground state.", "r²SCAN can give a metal moments that are too large, or that the real one lacks, and can choose the wrong order."], "structure": {"cell": {"a": 4.491, "b": 8.629, "c": 13.617}, "sites": [["Sc", "2a", 0, 0, 0], ["Sc", "4i", 0, 0, 0.3397], ["Sc", "4j", 0.5, 0, 0.1652], ["Ag", "2d", 0.5, 0, 0.5], ["In", "4h", 0, 0.2483, 0.5], ["In", "8l", 0, 0.2511, 0.1683]], "relaxed_in": "r²SCAN", "starting_structure": "a calculated one from the Alexandria database"}, "values": {"is_altermagnet": false, "largest_spin_moment_within_a_sphere_μB": 0.44}, "ground_state": {"method": "r²SCAN", "program": "dft", "energy_above_hull_meV_per_atom": 42, "magnetic_order": "antiferromagnetic"}, "notes_on_the_results": {"notes": ["In the calculated order, spins are parallel out to 4.49 Å, and opposed in all of the Sc3–Sc3 pairs at 5.38 Å and in all of the Sc1–Sc3 pairs at 6.28 Å. An element's sites are numbered as they come in the structure. The real crystal's pattern can be another.", "It isn't an altermagnet, since a translation takes one spin's atoms to the other's, which makes the two spins' bands the same at every k-point. None of the orders that were searched is one."]}}